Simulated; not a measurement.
{"formula": "Mg8Pt2Au", "space_group": "Immm", "property": "plasma frequency and Fermi velocity", "method": {"name": "r²SCAN", "program": "The DFT code and BoltzTraP2 26.3.1", "known_error": "In our tests on 28 metals, its plasma frequencies missed the measured ones by 13% in the median and were mostly too high, most of all in the magnets Fe and FeSn, at 1.7 and 2.6 times the measured."}, "notes": ["BoltzTraP2 interpolated the bands from 1178 irreducible k-points. The sums over the Fermi surface are at 300 K, without spin–orbit coupling. The plasma frequency is Drude's, unscreened. All electrons are taken to have one mean free path λ, which isn't calculated. Correlations that make electrons heavier are left out."], "structure": {"cell": {"a": 4.404, "b": 7.261, "c": 12.701}, "sites": [["Mg", "4g", 0, 0.3087, 0], ["Mg", "4i", 0, 0, 0.1489], ["Mg", "8l", 0, 0.2186, 0.3398], ["Pt", "4j", 0.5, 0, 0.3117], ["Au", "2b", 0, 0.5, 0.5]], "relaxed_in": "r²SCAN", "starting_structure": "a calculated one from the Alexandria database"}, "values": {"plasma_frequency_eV": 5.66, "rms_fermi_velocity_1e5_m_per_s": 8.46, "resistivity_times_mean_free_path_1e-16_ohm_m2": 13.4, "lowest_plasma_frequency_eV": 4.76, "highest_plasma_frequency_eV": 6.31, "resistivity_times_mean_free_path_along_best_axis_1e-16_ohm_m2": 11.4, "resistivity_times_mean_free_path_along_worst_axis_1e-16_ohm_m2": 18.1}, "ground_state": {"method": "r²SCAN", "program": "dft", "energy_above_hull_meV_per_atom": 29, "magnetic_order": "none"}, "notes_on_the_results": {"notes": ["The plasma frequency is 6.31 eV along a, 5.80 along b and 4.76 along c, with a root mean square of 5.66. On their own k-mesh, these sums have 0.32 states per eV and atom at the Fermi level.", "The resistivity times λ is 11.4 × 10⁻¹⁶ Ω m² along a, 12.5 along b and 18.1 along c, with a harmonic mean of 13.4."]}, "run_times": {"this_property": ["r²SCAN single point with band energies, 7 runs (11 atoms, 243 k-points): from 7 s (bands at 188 k-points) to 35 s (bands at 1,178 k-points) on 16 vCPUs, summing to 2.1 min.", "BoltzTraP2, band interpolation and Boltzmann transport, 4 runs (11 atoms, 6 bands): from 11 s (454 irreducible k-points) to 22 s (1,178 irreducible k-points) on 4 vCPUs (AMD EPYC), summing to 59 s.", "Together these used 38 vCPU-minutes."]}}